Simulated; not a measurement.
{"property": "the formation energy and dipole of a step, from a vicinal face", "crystal": "bcc W", "terrace": "(110)", "step": "the step along [001]", "vicinal_face": "(320)", "PBEsol_sizes_ang": {"terraces' width": 11.16, "step's period": 3.16, "step's height": 2.23}, "series": ["The step along [001] on W(110), by the terraces' width", "The step along [001] between (110) terraces, on the (320) faces of bcc crystals, by the crystal"], "method": "Plane-wave PAW DFT in VASP 6.6.1, in r²SCAN+rVV10, PBEsol, RPBE and LDA, with the dataset W_sv (made for PBE), a cutoff of 400 eV and 0.3 eV of first-order Methfessel–Paxton smearing, from which the energies are extrapolated to none. In rVV10, b is 11.95. PBEsol relaxed the atoms, keeping their symmetry, until no force passed 0.009 eV/Å, with rough real-space projectors and 24 k-points in the whole zone. Each method's energy is a single point on that structure, stretched to the method's own bulk lattice, on 110 k-points in PBEsol and as dense a mesh in the others. Each slab's energy includes a small correction for the truncation of its Ewald sum. The runs have no spin. There is no spin–orbit, zero-point or thermal term. No reconstruction was tried, though some real faces and edges have one.", "definitions": "A vicinal face is a regular staircase of terraces and steps, each one layer high. The step's energy is the face's energy less that of its terraces, for each period or length of step, so it includes the steps' interaction at this spacing. The terraces' part is read from a straight line through the energies of relaxed flat slabs of 4 to 12 layers, whose single points have 1505 k-points, at as many W atoms for the area projected on the terrace. That fit, and the mean that gives the terrace's work function, weight the thicker slabs more. The dipole is the fall in the work function from the flat terrace's, times the face's area for each period of step and the vacuum's permittivity, and is positive with its positive end outward. Each slab was cut from the bulk crystal with a centre of inversion, so that its two faces are alike, and no atom is held. Lengths are in Å, and atoms are listed from the outermost in. Neighbours are those within 3.28 Å as cut. An atom's move and the mean change in its distances to them are from the slab as cut. Its d centre is the mean energy of its filled d states, relative to the Fermi level.", "known_errors": "This method missed our check against 13 measured step energies, some of which are free energies at high temperature. r²SCAN+rVV10's median error was 17% (PBEsol 11%, LDA 14%, RPBE 41%), within our mark of 20%, but only 61% of clearly different pairs came in the right order, where we asked for 80%. Its eight values on Cu, Ag, Pt and Pb were all within 20%, and two on TiN(100) within 31%. On Nb(110) it was five times the measured value, whose surface probably held oxygen. Its dipoles were 28% under the measured one on Cu(111), and 76% under on Pt(111). In PBEsol tests, steps' energies on Cu(111), Cu(100), Ru(0001), Mo(110) and Ir(111) stayed within ±1.5% in slabs 16 to 24 Å thick. Al's were up to 17% higher at 18 Å than at 24 Å with a denser k-mesh and wider smearing, and their dipoles were up to 3.5 times as large, or of the other sign. From 24 to 36 Å, four of Al's then stayed within ±3%, though their dipoles still moved by 10 to 28%. One on Ir(110) varied by ±9% from 18 to 30 Å, one on Pb(100) by ±10% from 18 to 24 Å, and one on Pb(111) by ±13% from 18 to 36 Å. On wide terraces of Cu and Ag, a k-mesh 1.7 times as dense each way moved them by 1 to 3%. Relaxing in each method moved those on Cu, Ru, Mo and TiN(100) by at most 0.5%. None of 13 steps found a lower structure when shaken in a cell twice as long.", "step_energy_meV_per_period": {"r²SCAN+rVV10": 1020, "PBEsol": 943, "RPBE": 866, "LDA": 942}, "step_energy_meV_per_ang": {"r²SCAN+rVV10": 321.9, "PBEsol": 298.7, "RPBE": 270.6, "LDA": 299.9}, "agreement": "The methods agree on its sign, and their range is 16% of their mean.", "changes_in_PBEsol's_energy_per_period_in_numerical_checks": {"a slab about 13 Å thick in place of 18": "+1 meV (0%)", "a k-mesh about 1.25 times as coarse each way": "-2 meV (0%)", "the two flat slabs of the nearest thicknesses in place of the line through all": "-3 meV (0%)"}, "trial_with_spin": "In r²SCAN+rVV10, on the relaxation's k-mesh and begun with 1 μB on each transition-metal atom, the thinner slab kept no moment over 0.05 μB.", "vicinal_face's_surface_energy_J_per_m2": {"r²SCAN+rVV10": 4.242, "PBEsol": 3.926, "RPBE": 3.416, "LDA": 3.985}, "vicinal_face's_work_function_eV": {"r²SCAN+rVV10": 4.62, "PBEsol": 4.59, "RPBE": 4.35, "LDA": 4.77}, "step_dipole_debye_per_period": {"r²SCAN+rVV10": 0.331, "PBEsol": 0.292, "RPBE": 0.3, "LDA": 0.272}, "change_in_PBEsol's_dipole_on_the_thinner_slab": "+0.015 debye (5%)", "in_PBEsol": {"missing_neighbours_per_period_beyond_the_terraces'": 2.0, "estimate_from_the_terrace's_energy_and_square_roots_of_neighbour_counts_meV_per_period": 856, "fall_in_the_step's_energy_by_relaxation_meV_per_period": 240, "slab": {"face": "(320)", "atoms": {"W": 40}, "thickness_in_the_terrace's_layers": 8.0, "cell_ang": [[3.156, 0.0, 0.0], [0.0, 11.381, 0.0], [0.0, 0.0, 29.1]], "upper_face's_atoms_that_lack_neighbours": ["W at 0.79 8.42 22.89; 8 neighbours; moved by +0.00 -0.12 -0.20; bonds -3.1%; d centre -2.21 eV", "W at 2.37 6.36 22.56; 10 neighbours; moved by +0.00 +0.02 -0.09; bonds -1.6%; d centre -2.57 eV", "W at 0.79 4.17 22.14; 10 neighbours; moved by +0.00 +0.02 -0.07; bonds -0.7%; d centre -2.39 eV", "W at 2.37 1.97 21.70; 10 neighbours; moved by +0.00 +0.00 -0.07; bonds -0.9%; d centre -2.40 eV", "W at 0.79 11.17 21.34; 11 neighbours; moved by +0.00 +0.00 +0.01; bonds -0.3%; d centre -2.40 eV", "W at 2.37 8.99 20.90; 13 neighbours; moved by +0.00 +0.01 +0.01; bonds -0.7%; d centre -3.08 eV"]}}, "terrace's_surface_energy_J_per_m2": {"r²SCAN+rVV10": 3.865, "PBEsol": 3.574, "RPBE": 3.1, "LDA": 3.631}, "terrace's_work_function_eV": {"r²SCAN+rVV10": 4.97, "PBEsol": 4.9, "RPBE": 4.66, "LDA": 5.06}, "bulk_lattices_ang": {"r²SCAN+rVV10": {"a": 3.168}, "PBEsol": {"a": 3.156}, "RPBE": {"a": 3.198}, "LDA": {"a": 3.142}}, "run_times": ["r²SCAN+rVV10 fit of a bulk lattice, in VASP (1 atoms): 93 s on 16 vCPUs (AMD EPYC).", "PBEsol fit of a bulk lattice, in VASP (1 atoms): 35 s on 16 vCPUs (AMD EPYC).", "RPBE fit of a bulk lattice, in VASP (1 atoms): 32 s on 16 vCPUs (AMD EPYC).", "LDA fit of a bulk lattice, in VASP (1 atoms): 31 s on 16 vCPUs (AMD EPYC).", "PBEsol relaxation of a slab, in VASP (40 atoms): 993 s on 32 vCPUs (AMD EPYC).", "r²SCAN+rVV10 single point of a slab, in VASP (40 atoms): 3,079 s on 32 vCPUs (AMD EPYC).", "PBEsol relaxation of a slab, in VASP, 10 runs (4 to 29 atoms): 113 to 1,343 s each on 16 vCPUs (AMD EPYC, Intel Xeon).", "r²SCAN+rVV10 single point of a slab, in VASP, 10 runs (4 to 29 atoms): 396 to 3,182 s each on 16 vCPUs (AMD EPYC, Intel Xeon).", "PBEsol single point of a slab, in VASP, 2 runs (40 atoms): 1,208 to 1,704 s each on 32 vCPUs (AMD EPYC).", "PBEsol single point of a slab, in VASP, 10 runs (4 to 29 atoms): 134 to 1,195 s each on 16 vCPUs (AMD EPYC, Intel Xeon).", "RPBE single point of a slab, in VASP (40 atoms): 1,943 s on 32 vCPUs (AMD EPYC).", "RPBE single point of a slab, in VASP, 9 runs (4 to 12 atoms): 177 to 1,375 s each on 16 vCPUs (AMD EPYC, Intel Xeon).", "LDA single point of a slab, in VASP (40 atoms): 1,382 s on 32 vCPUs (AMD EPYC).", "LDA single point of a slab, in VASP, 9 runs (4 to 12 atoms): 132 to 1,572 s each on 16 vCPUs (AMD EPYC)."]}